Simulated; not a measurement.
{"formula": "Sr4Se3", "space_group": "R-3m", "property": "electric field gradients and quadrupole couplings", "method": {"name": "r²SCAN+rVV10", "program": "dft", "known_error": "In our tests on 74 crystals, 83 quadrupole couplings of various elements lay typically 10% from the measured ones, and within 25% four times in five, though small ones can be far off."}, "notes": ["The gradients are for atoms at rest. Vzz is the tensor's principal value of largest size. A coupling is the size of eQVzz/h, for the isotope's tabulated quadrupole moment Q (Stone, IAEA, INDC(NDS)-0833, 2021). A site's number counts its element's sites in the structure's order."], "caution": "Some of these results are doubtful; see the notes after them.", "structure": {"cell": {"a": 4.385, "c": 43.295}, "sites": [["Sr", "6c", 0, 0, 0.1259], ["Sr", "6c", 0, 0, 0.375], ["Se", "3a", 0, 0, 0], ["Se", "6c", 0, 0, 0.2495]], "relaxed_in": "r²SCAN+rVV10", "starting_structure": "a calculated one from the Alexandria database"}, "values": {"sites": {"Sr1": {"Vzz_1e21_V_per_m2": -2.59, "asymmetry": 0.0, "Vzz_axis": "along c", "isotope": "87Sr", "quadrupole_coupling_size_MHz": 19.1, "highest_NQR_line_MHz": 3.18}, "Sr2": {"Vzz_1e21_V_per_m2": -0.18, "asymmetry": 0.0, "Vzz_axis": "along c", "isotope": "87Sr", "quadrupole_coupling_size_MHz": 1.34, "highest_NQR_line_MHz": 0.224}, "Se1": {"Vzz_1e21_V_per_m2": 0.56, "asymmetry": 0.0}, "Se2": {"Vzz_1e21_V_per_m2": 0.81, "asymmetry": 0.0}}}, "ground_state": {"method": "r²SCAN+rVV10", "program": "dft", "energy_above_hull_meV_per_atom": 45, "magnetic_order": "none"}, "notes_on_the_results": {"notes": ["At Se1 and Se2, a coarser mesh of k-points may change the gradient by up to a quarter, or by 0.04 × 10²¹ V/m² where it is small."]}, "run_times": {"this_property": ["r²SCAN+rVV10 single point with electric field gradients, 2 runs (7 atoms): 12 s (2,000 k-points) and 12 s (968 k-points) on 16 vCPUs."]}}